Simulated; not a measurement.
{"formula": "KCu3O2(AsO4)2", "space_group": "C2/m", "property": "Bader charges", "method": {"name": "r²SCAN, with Bader's analysis of the density", "program": "our DFT code", "known_error": "In our tests on over 100 crystals, our DFT code's and VASP's mean charges of an element differed by 0.01 e in the median, and by about 0.3 e at most, in perchlorates, where our DFT code's match a calculation with all the electrons."}, "notes": ["Sites are numbered by element in the order of the structure's list, and are given only where an element's atoms differ by 0.05 e or more.", "A Bader charge is not an oxidation state: in a salt it's usually smaller, and in an alloy it also counts how the atoms share the space.", "Our own script averages the atoms' charges, and gives any maximum of the density on a bond between two like atoms of a non-metal or metalloid to those atoms.", "The remaining notes are on the crystal's structure and ground state.", "r²SCAN can choose the wrong magnetic order, or give one to a crystal that really has none."], "caution": "The crystal's structure or ground state is in some doubt; see the notes after the results.", "structure": {"cell": {"a": 9.906, "b": 5.949, "c": 7.931, "beta": 115.65}, "sites": [["K", "2a", 0, 0, 0], ["Cu", "2c", 0, 0, 0.5], ["Cu", "4f", 0.25, 0.25, 0.5], ["As", "4i", 0.4429, 0, 0.238], ["O", "4i", 0.2073, 0, 0.5988], ["O", "4i", 0.2939, 0, 0.282], ["O", "4i", 0.3894, 0, 0.0045], ["O", "8j", 0.0467, 0.2596, 0.3349]], "relaxed_in": "r²SCAN", "starting_structure": "a calculated one from the Materials Project"}, "values": {"mean_charges_e": {"K": 0.9, "Cu": 1.36, "As": 2.76, "O": -1.05}, "charges_of_unlike_sites_e": {"Cu1": 1.3, "Cu2": 1.39, "O1": -0.9, "O2": -1.19, "O3": -0.91, "O4": -1.13}, "mean_basin_volumes_Å3": {"K": 20.4, "Cu": 8.6, "As": 8.2, "O": 14.7}}, "ground_state": {"method": "r²SCAN", "program": "our DFT code", "energy_above_hull_meV_per_atom": 104, "magnetic_order": "ferromagnetic", "kind_of_order_is_decided_in_this_method": false}, "notes_on_the_results": {"notes": ["The remaining notes are on the crystal's structure and ground state.", "Started from a learned potential's guess instead, DFT relaxes the crystal into another form, with space group C2/m and 13.32 Å³ per atom, which is 8 meV per atom lower.", "Another structure of this formula, one from the Materials Project in space group C2/m too but with its atoms arranged differently, lies 8 meV per atom below the crystal.", "Without a U, the gap in r²SCAN of a compound with moments on an open d shell can be several times too narrow."]}, "run_times": {"this_property": ["Our DFT code, r²SCAN single point with Bader charges (16 atoms, 240 k-points, spin-polarised): 38 s on 16 vCPUs (AMD EPYC)."]}}